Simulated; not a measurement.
{"subject": "Diffusion of one Al adatom on Si(111), with one F on each top Si atom", "series": ["Adatoms on Si(111), with one F on each top Si atom, in which the adatom changes"], "substrate": "The cell has F₉H₉Si₅₄ and one adatom, in 11.53 × 11.53 Å at 120°, and is 25.6 Å high. The slab was cut from the bulk crystal, with 3 bilayers and an H-capped back. The lowest bilayer and its H are held. Its lattice constants are r²SCAN+rVV10's. The full, ordered layer is an idealised ending. The clean slab was relaxed in each semilocal method, also from one random shake, which found nothing lower by over 0.02 eV.", "method": {"r²SCAN+rVV10": "Plane-wave PAW in the DFT code, with a cutoff of 570 eV (the middle of a smooth one), 2 × 2 k-points centred on Γ, Gaussian smearing of 0.01 eV extrapolated to zero, and a dipole correction. Spin is collinear, with a free moment. Each site and saddle is converged to 0.03 eV/Å on DFT's own forces, and each saddle's DFT curvature along its path is negative or nearly zero, unless a doubt says otherwise. Forces had an SCF tolerance of 1e-6 eV an atom, which is looser than the default. Each energy had the default, and the program's search for lower electronic states.", "rev-vdW-DF2": "Converged in the same way in the same cell, with a cutoff of 510 eV. r²SCAN+rVV10's points didn't give its barriers, so it had a search of its own, from those paths.", "PBEsol": "Converged in the same way in the same cell, with a cutoff of 510 eV. r²SCAN+rVV10's points didn't give its barriers, so it had a search of its own, from those paths.", "HSE06+D3(BJ)": "Single points on r²SCAN+rVV10's structures, at 510 eV, with the search for lower electronic states. D3 has its published weights, under which its coefficients can jump along a path, so the barriers are HSE06's without it. Only each route's highest saddle was repeated.", "search": "The learned potential PET-MAD-S v1.6.0, corrected to this case's 23 r²SCAN+rVV10 points, proposed the structures. From 8 unlike places it found 1 site and traced 2 paths between sites. Exchange with the surface's atoms isn't covered. Every energy here is DFT's, but which sites a saddle joins, and the stability of each point in other directions, rest on that corrected potential. Two uncorrected potentials also relaxed starts on and between the surface's caps. DFT tried 4 proposals of theirs, which gave no site under the lowest until then. Routes that stop at a minimum beneath the surface weren't sought.", "left_out": "The energies have no zero-point or thermal part, and no spin–orbit coupling. The cell is neutral, and the surface has no defects but those named."}, "known_errors": ["Against 87 measured barriers on flat faces, mostly of metals, r²SCAN+rVV10's median error is 26% (0.08 eV), more often too high than too low, which misses our mark of 20%. Between cases that share an adatom or a substrate and differ by over 0.1 eV, it has the right order in 169 of 186 pairs, with a mean error of 47% of the mean difference. The measurements have errors too, and those of different laboratories sometimes differ severalfold. Only 9 of them aren't on metals (Ge(001), Si(001), TiO2(110), graphene), and there the median error is 31% (0.09 eV), or 26% in PBEsol.", "Against 26 measured adsorption energies of metal atoms, nearly all on metals, r²SCAN+rVV10's median error is 26% (0.53 eV; always guessing the measured median gives 15%), and it binds too strongly in 21. That misses our mark of 10%.", "A harder search from other starts, begun on another potential, was made for 19 random cases of this sort (4 slower ones, on the less symmetric faces above all, had not ended, and may do worse). It changed 1 of 18 barriers by over 0.03 eV (+0.12 eV), and 3 more had a value in only one of the searches. Rearranged structures are only met by chance, and it met one over 0.1 eV below the usual search's lowest in 4 of those cases. In one its lowest site was 0.1 eV (3%) lower.", "Thicker or wider slabs of this sort weren't tried with an adatom."], "meanings": "An adsorption energy is from the clean slab and the free atom, and is negative where the atom binds. A barrier for hopping is the highest saddle on the lowest route that was found from the adatom's lowest site to a copy of it, less that site's energy. A structure counts as rearranged, and not as a site, if an atom of the slab has left its place, or if the adatom lies over 2 Å below where it would touch the slab from above (by covalent radii). The capping F isn't counted in that height, so a site may lie between the caps or under them. At a site no such F has come off the slab.", "doubts": ["Some of these results are doubtful; see the notes after them."], "energies_eV": {"barrier for hopping, in the easiest direction": {"r²SCAN+rVV10": 0.032, "rev-vdW-DF2": 0.022, "PBEsol": 0.06, "HSE06": 0.003}, "adsorption energy": {"r²SCAN+rVV10": -1.55, "rev-vdW-DF2": -1.783, "PBEsol": -1.947, "HSE06+D3(BJ)": -1.644}}, "agreement_between_methods": ["The barrier for hopping spans 0.057 eV among these 4 methods, or 195% of their mean size.", "The adsorption energy spans 0.397 eV among these 4 methods, or 23% of their mean size.", "They agree on the sign of each energy that more than one of them gives."], "rates_per_second": {"about": "At 25, 100, 250 and 400 °C, for crossing one copy of that saddle from the site that its barrier counts from, by transition-state theory with no tunnelling or recrossing. Every method takes r²SCAN+rVV10's prefactors, which treat the adatom alone, on a held slab, as a quantum harmonic oscillator. The prefactors haven't been checked against measurements, and an error of 0.1 eV in a barrier changes a rate 49-fold at 25 °C and 5.6-fold at 400 °C.", "hopping, in the easiest direction": {"prefactor": "1.9e12, 1.9e12, 1.9e12, 1.9e12 (from vibrations of 1.5, 4.0 and 6.5 THz at the site, and 2.8 and 7.5 THz across the saddle)", "note": "The barrier is under 3 kT from 25 °C in r²SCAN+rVV10, rev-vdW-DF2, PBEsol and HSE06. The motion is then no longer by separate hops, and the rate is only a scale.", "r²SCAN+rVV10": "5.6e11, 7.1e11, 9.5e11, 1.1e12", "rev-vdW-DF2": "8.2e11, 9.8e11, 1.2e12, 1.3e12", "PBEsol": "1.9e11, 3.0e11, 5.1e11, 6.9e11", "HSE06": "1.7e12, 1.8e12, 1.8e12, 1.8e12", "fastest_over_slowest": "9.2, 5.9, 3.5, 2.7"}}, "routes_in_r²SCAN+rVV10": {"barrier for hopping, in the easiest direction": "Routes of this height span the whole plane. On the corrected potential one of them has 2 moves, of 2.7 and 1.1 Å, and advances by (1.9, -3.3) Å."}, "sites_and_saddles_in_r²SCAN+rVV10": {"lowest site": {"nearest_neighbours_A": "2 F at 2.05", "height_over_the_clean_slab's_outermost_atom_A": 1.28, "most_displaced_atom_of_the_slab": "F, by 0.47 Å", "adatom's_Hirshfeld_moment_muB": 0.0, "cell's_moment_muB": 0.5, "atoms_around_the_adatom_A": "Al 0.00 0.00 0.00; F 1.06 -1.08 -1.37; F -0.41 1.46 -1.37; F -2.25 -1.30 -1.36; Si 1.30 -1.38 -3.07; Si -0.55 1.82 -3.07; F 3.18 1.83 -1.30; Si -0.61 -0.35 -3.88; Si -2.48 -1.43 -2.98"}, "saddle of the hop": {"energy_over_the_lowest_site_eV": 0.032, "nearest_neighbours_A": "1 F at 1.92", "height_over_the_clean_slab's_outermost_atom_A": 1.33, "most_displaced_atom_of_the_slab": "F, by 0.41 Å", "adatom's_Hirshfeld_moment_muB": 0.0, "cell's_moment_muB": 1.0, "highest_filled_and_lowest_empty_level_at_the_sampled_k_points_from_the_vacuum_eV": {"HSE06+D3(BJ)": [-4.22, -4.07]}, "adatom's_rough_share_of_the_motion_along_the_path": 0.78, "atoms_around_the_adatom_A": "Al 0.00 0.00 0.00; F 0.00 -1.31 -1.40; F -1.70 1.41 -1.39; F 1.70 1.41 -1.39; Si 0.00 -1.65 -3.17; Si -1.89 1.59 -3.02; Si 1.89 1.59 -3.02"}}, "in_the_other_searches": {"rev-vdW-DF2": {"lowest site": {"nearest_neighbours_A": "1 F at 2.26, 1 F at 2.27, 1 F at 2.33", "size_of_the_adatom's_moment_muB": 0.0}, "saddle of the easiest hop": {"nearest_neighbours_A": "2 F at 2.11", "size_of_the_adatom's_moment_muB": 0.0}}, "PBEsol": {"lowest site": {"nearest_neighbours_A": "3 F at 2.23", "size_of_the_adatom's_moment_muB": 0.0}, "saddle of the easiest hop": {"nearest_neighbours_A": "1 F at 2.06, 1 F at 2.07", "size_of_the_adatom's_moment_muB": 0.0}}}, "clean_surface": {"band_edges_on_a_Γ_centred_3x3_mesh_from_the_vacuum_eV": {"r²SCAN+rVV10": [-6.69, -5.53], "HSE06+D3(BJ)": [-7.07, -5.48]}, "the_same_at_the_k_points_of_the_adatom's_runs,_which_can_miss_the_edges": {"r²SCAN+rVV10": [-6.69, -5.53], "HSE06+D3(BJ)": [-7.07, -5.47]}}, "free_atom": {"moment_muB": {"r²SCAN+rVV10": 1.0, "rev-vdW-DF2": 1.0, "PBEsol": 1.0, "HSE06+D3(BJ)": 1.0}}, "notes_on_the_results": {"doubts": ["In r²SCAN+rVV10 the lowest site has partly filled or nearly touching levels, so the energy and moment there may depend on the cell and the k-mesh, and no polaron was sought.", "For the lowest site and saddle of the hop, the program warned in HSE06+D3(BJ) that the gap may close between the k-points."]}, "run_times": ["r²SCAN+rVV10 relaxation of a clean slab (72 atoms): 74 s on 16 vCPUs (AMD EPYC).", "search for sites and paths on the learned potential PET-MAD-S v1.6.0 (73 atoms): 168 s on 8 vCPUs (AMD EPYC).", "r²SCAN+rVV10 single points that steer the search in the DFT code, 10 runs (73 atoms): 52 to 141 s each on 16 vCPUs (AMD EPYC 9755, Intel Xeon, Intel Xeon 6975P-C).", "search for sites and paths on the learned potential PET-MAD-S v1.6.0, corrected to the DFT points so far, 9 runs (73 atoms): 93 to 283 s each on 8 vCPUs (AMD EPYC, Intel Xeon).", "r²SCAN+rVV10 points that settle a minimum, and its search for lower states, in the DFT code, 4 runs (73 atoms): 340 to 713 s each on 16 vCPUs (AMD EPYC, Intel Xeon).", "r²SCAN+rVV10 points that settle a saddle, and its search for lower states, in the DFT code, 3 runs (73 atoms): 296 to 381 s each on 16 vCPUs (AMD EPYC, Intel Xeon).", "search for sites between the caps, on the learned potential PET-MAD-S v1.6.0 (73 atoms): 71 s on 16 vCPUs (Intel Xeon).", "search for sites between the caps, on the learned potential PET-OMat-S v1.0.0 (73 atoms): 41 s on 16 vCPUs (AMD EPYC).", "r²SCAN+rVV10 single point of a clean slab, with the search for lower states, in the DFT code (72 atoms): 52 s on 16 vCPUs (AMD EPYC).", "r²SCAN+rVV10 states of a free atom in the DFT code (1 atoms): 332 s on 8 vCPUs (AMD EPYC).", "r²SCAN+rVV10 single point of a clean slab, for its band edges, in the DFT code (72 atoms): 9 s on one H200.", "r²SCAN+rVV10 single points for the adatom's vibrations in the DFT code, 2 runs (73 atoms): 210 to 250 s each on 16 vCPUs (AMD EPYC, Intel Xeon).", "rev-vdW-DF2 relaxation of a clean slab, 2 runs (72 atoms): 16 to 64 s each on 16 vCPUs (AMD EPYC).", "rev-vdW-DF2 single point of a clean slab, with the search for lower states, in the DFT code (72 atoms): 41 s on 16 vCPUs (AMD EPYC).", "rev-vdW-DF2 states of a free atom in the DFT code (1 atoms): 164 s on 8 vCPUs (AMD EPYC).", "rev-vdW-DF2 points that settle a minimum, and its search for lower states, in the DFT code, 3 runs (73 atoms): 120 to 377 s each on 16 vCPUs (AMD EPYC, Intel Xeon).", "rev-vdW-DF2 points that settle a saddle, and its search for lower states, in the DFT code, 3 runs (73 atoms): 90 to 444 s each on 16 vCPUs (AMD EPYC, Intel Xeon).", "rev-vdW-DF2 single points that steer the search in the DFT code, 3 runs (73 atoms): 49 to 60 s each on 16 vCPUs (AMD EPYC, Intel Xeon).", "PBEsol relaxation of a clean slab, 2 runs (72 atoms): 12 to 57 s each on 16 vCPUs (AMD EPYC).", "PBEsol single point of a clean slab, with the search for lower states, in the DFT code (72 atoms): 44 s on 16 vCPUs (AMD EPYC).", "PBEsol states of a free atom in the DFT code (1 atoms): 78 s on 8 vCPUs (AMD EPYC).", "PBEsol points that settle a minimum, and its search for lower states, in the DFT code, 2 runs (73 atoms): 83 to 478 s each on 16 vCPUs (AMD EPYC, Intel Xeon).", "PBEsol points that settle a saddle, and its search for lower states, in the DFT code, 2 runs (73 atoms): 62 to 394 s each on 16 vCPUs (AMD EPYC, Intel Xeon).", "PBEsol single points that steer the search in the DFT code, 2 runs (73 atoms): 48 to 65 s each on 16 vCPUs (AMD EPYC, Intel Xeon).", "HSE06+D3(BJ) single point of a clean slab, with the search for lower states, in the DFT code (72 atoms): 25 s on one H200.", "HSE06+D3(BJ) states of a free atom in the DFT code (1 atoms): 80 s on 8 vCPUs (AMD EPYC).", "HSE06+D3(BJ) single point of a clean slab, for its band edges, in the DFT code (72 atoms): 13 s on one H200.", "HSE06+D3(BJ) single points, with the search for lower states, in the DFT code (73 atoms): 898 s on 32 vCPUs (AMD EPYC)."]}